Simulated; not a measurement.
{"step": "CF3C(O)CCOH* → CF3C(O)CCO* + H*", "face": "Ir(211)", "about": "Part of a network of reactions for the thermal atomic layer deposition of Ir on itself. The slab was cut from the crystal at rev-vdW-DF2's lattice (a = 3.859 Å), and is 8.5 Å thick, with its lowest 50% of atoms held. It has (111) terraces three atoms wide, between (100) steps. In rev-vdW-DF2's tests of this slab with Cl, CO and an adatom, a finer k-mesh than the energies' moved an energy of adsorption by up to 0.008 eV (0.4%), a wider cell (where the site was the same) by 0.009 eV (0.5%), and more held layers by 0.02 eV (1.2%), where the percentages are of those energies' mean size.", "method": "Plane-wave PAW DFT in our DFT code. rev-vdW-DF2 made the structures and vibrations, from starts that learned potentials proposed, and r²SCAN+rVV10, optB88-vdW and RPBE are single points on those structures. optB88-vdW is close kin to rev-vdW-DF2, so their agreement shows little, and RPBE has no dispersion, so it binds large fragments too weakly. A star marks what is adsorbed. Each fragment is alone in its cell on a clean face, where a film that grows is crowded and rough. Energies are electronic, with no zero-point energy unless they say so. The slab is Ir72, with its lowest 36 atoms held, in a cell of 1.09 nm² by 27.5 Å, with a dipole correction. Its k-mesh is 2×2 shifted for structures and 3×3 shifted for energies, which are extrapolated from a Gaussian smearing of 0.2 eV. Each energy had a search for lower electronic states. rev-vdW-DF2's also tested for a magnet, and the other methods have spin only where it found one. Wavenumbers are with the slab held still, so by the reduced mass the stretch of a bond to one of its atoms is too low, by up to about half where that atom is much the lighter. Reactants and products are each at their lowest found, and apart, from runs that aren't among those timed here. Free molecules and solids were relaxed in rev-vdW-DF2 too, in cells and meshes of their own, and each method has one cutoff for them and the slab. Atoms count as bonded within 1.22 times the sum of their covalent radii plus 0.1 Å, and hollows of different stacking aren't told apart.", "search": "The learned potential PET-MAD began 18 scans and 40 guesses with the bonds half made, and refined the lowest, which it also tried at 24 other places. Another learned potential climbed from 32 copies of the lowest tops. DFT tried 4 of the lowest paths, and a lower one may exist. Moves between sites and conformers are taken to be faster than the step. One calculator jumped between all these structures, which is the likely cause of any warning on its trajectory's energy.", "known_errors": ["Against 15 barriers of small molecules on Ru, Rh, Ir and NiAl, derived from measurements (three are those of functionals that match molecular beams, one of them RPBE), the mean absolute error was 0.41 eV (46% of the mean size) in rev-vdW-DF2, 0.50 (55%) in r²SCAN+rVV10, 0.35 (39%) in optB88-vdW and 0.16 (18%) in RPBE. On average rev-vdW-DF2 put the 7 from the gas 0.56 eV (77%) too low, the 5 splittings on the surface 0.29 eV (31%) too low and the 3 recombinations 0.28 eV (22%) too high. In rev-vdW-DF2, 29 differences between them of over 0.2 eV (0.87 on average) were 58% off, and 86% had the right sign. So rev-vdW-DF2 missed our pass mark (0.2 eV and 25%, with differences under 50% off and 85% right in sign). RPBE met it. Trends between faces are barely tested. No measured case had a halogen, a precursor or a large ligand, or was on Mo or a silicide.", "A random 162 steps were searched again on PET-MAD alone, about three times as hard and from another seed. In rev-vdW-DF2 its top was over 0.1 eV lower (about 14% of a typical barrier) in 24, and that much higher in 11. Only 10 of the lower ones were converged saddles that lead to the products, and those were at most 0.5 eV lower.", "As a test of the program alone, VASP made r²SCAN+rVV10 single points on the same structures for 1099 steps of smaller fragments without spin. Its barriers differed from our DFT code's by a mean 0.004 eV (0.6% of their mean size), and by at most 0.03."], "outcome": "The top is a saddle that was converged on DFT's forces, with a negative curvature along its mode. DFT relaxations from its two sides gave the structures before and after it. Those could stop at 0.05 eV/Å, so either may be a shelf and no true minimum.", "top_above_the_reactants_eV": {"rev-vdW-DF2": 0.78, "r²SCAN+rVV10": 0.87, "optB88-vdW": 0.79, "RPBE": 0.64, "range": "0.23 eV, 30% of their mean size (0.09 eV without RPBE)"}, "top_above_the_free_molecule_eV": {"rev-vdW-DF2": -3.58, "r²SCAN+rVV10": -4.1, "optB88-vdW": -3.43, "RPBE": -2.04, "range": "2.06 eV, 63% of their mean size (0.67 eV without RPBE)", "signs": "agree"}, "reaction_energy_eV": {"rev-vdW-DF2": -0.48, "r²SCAN+rVV10": -0.51, "optB88-vdW": -0.48, "RPBE": -0.61, "range": "0.13 eV, 25% of their mean size (0.03 eV without RPBE)", "signs": "agree"}, "rates": {"about": "By transition-state theory, at kT/h over the highest in free energy of the top and the two sides, with no tunnelling, diffusion or count of equivalent paths. Where two fragments meet, a constant is per site, and is to be multiplied by both coverages. The adsorbate's atoms vibrate harmonically on a rigid slab, with imaginary modes and those under 50 cm⁻¹ raised to that, which understates the entropy of what is loosely bound.", "°C": [200, 300, 400], "forward": {"rev-vdW-DF2_zero_point_change_to_the_top_eV": -0.2, "rev-vdW-DF2_prefactor_over_the_top_at_300_°C_per_s": "9.1e+12", "log10_rate_constant_per_s": {"rev-vdW-DF2": [6.6, 7.8, 8.6], "r²SCAN+rVV10": [5.7, 7.0, 8.0], "optB88-vdW": [6.6, 7.8, 8.6], "RPBE": [8.1, 9.0, 9.7], "range": [2.4, 2.0, 1.7], "range_without_RPBE": [0.9, 0.8, 0.6]}}, "backward": {"rev-vdW-DF2_zero_point_change_to_the_top_eV": -0.08, "rev-vdW-DF2_prefactor_over_the_top_at_300_°C_per_s": "1.3e+13", "log10_rate_constant_per_s": {"rev-vdW-DF2": [0.5, 2.8, 4.4], "r²SCAN+rVV10": [-0.8, 1.7, 3.4], "optB88-vdW": [0.4, 2.7, 4.3], "RPBE": [0.6, 2.8, 4.4], "range": [1.4, 1.1, 1.0], "range_without_RPBE": [1.3, 1.1, 1.0]}}, "from_the_gas": {"about": "Of an ideal gas that is trapped at every collision, and then either leaves or takes this step, on 15 sites a nm².", "collisions_per_site_and_s_at_10_Pa": [6900.0, 6200.0, 5800.0], "log10_chance_per_collision": {"rev-vdW-DF2": [0.0, 0.0, 0.0], "r²SCAN+rVV10": [0.0, 0.0, 0.0], "optB88-vdW": [0.0, 0.0, 0.0], "RPBE": [0.0, 0.0, 0.0], "range": [0.0, 0.0, 0.0], "range_without_RPBE": [0.0, 0.0, 0.0]}}}, "in_rev-vdW-DF2": {"apart": {"CF3C(O)CCOH*": "O to 1 Ir; C to 2 Ir (×2)", "H*": "H to 2 Ir", "CF3C(O)CCO*": "O to 1 Ir (×2); C to 1 Ir; C to 2 Ir"}, "along_the_path": {"before": {"eV_against_the_top_on_the_structures_mesh": -0.27, "parting_O5–H6_Å": 1.01, "bonded": "O to 1 Ir; C to 2 Ir (×2)"}, "top": {"eV_against_the_top_on_the_structures_mesh": 0.0, "parting_O5–H6_Å": 1.33, "bonded": "O to 1 Ir; C to 2 Ir; C to 1 Ir; H to 1 Ir"}, "after": {"eV_against_the_top_on_the_structures_mesh": -0.94, "parting_O5–H6_Å": 2.47, "bonded": "O to 1 Ir (×2); C to 2 Ir; C to 1 Ir; H to 1 Ir"}}, "at_the_top": {"bonds_to_the_slab_Å": {"O1–Ir(s)": [2.08], "C3–Ir(s)": [2.11, 2.17], "C4–Ir(s)": [2.04], "H6–Ir(s)": [1.86]}, "own_bonds_Å": {"O1–C2": 1.27, "C2–C3": 1.43, "C3–C4": 1.44, "C4–O5": 1.27, "C2–C7": 1.54, "C7–F8": 1.34, "C7–F9": 1.35, "C7–F10": 1.35}, "bader_charge_e": -0.57, "bader_charges_e": {"O1": -1.01, "C2": 0.82, "C3": -0.23, "C4": 0.67, "O5": -1.03, "C7": 1.8, "F8": -0.61, "F9": -0.62, "F10": -0.61}, "work_function_eV": {"clean": 5.53, "with_it": 5.78}, "d_band_centre_of_the_bonded_atoms_when_clean_eV": -2.12, "largest_move_of_a_slab_atom_Å": 0.16, "wavenumbers_cm-1": "1155i 24 48 77 122 141 170 201 255 301 323 340 433 470 484 489 510 571 650 682 749 784 987 1055 1089 1134 1184 1313 1416 1459", "structure_Å": "O1 0.00 0.00 2.02; C2 -0.80 -0.99 2.10; C3 -1.29 -1.64 0.93; C4 -1.83 -2.96 0.76; O5 -1.87 -3.85 1.66; H6 -1.97 -5.05 1.08; C7 -1.21 -1.40 3.53; F8 -0.99 -0.40 4.40; F9 -2.51 -1.73 3.57; F10 -0.48 -2.47 3.92; Ir(s) 0.47 0.46 0.04; Ir(s) 0.11 -2.17 -0.64; Ir(s) -2.03 -0.44 -0.64; Ir(s) -2.39 -3.08 -1.20; Ir(s) -1.76 -6.55 0.01"}}, "notes": ["No barrier was sought between the gas and its adsorbed state."], "run_times": ["a search for a fragment's poses with the learned potential PET-MAD (82 atoms): 736 s on 16 vCPUs (AMD EPYC).", "a search for a step's saddles with the learned potential PET-MAD (82 atoms): 1,408 s on 16 vCPUs (Intel Xeon).", "rev-vdW-DF2 search for a saddle and its ends in our DFT code, with the learned potential PET-MAD choosing the steps, 2 runs (82 atoms): 799 to 924 s each on 16 vCPUs (AMD EPYC, Intel Xeon).", "rev-vdW-DF2 relaxation of a slab in our DFT code (72 atoms): 37 s on 16 vCPUs (AMD EPYC).", "rev-vdW-DF2 single point on a slab in our DFT code, with a search for lower electronic states, 3 runs (72 to 82 atoms): 43 to 931 s each on 16 vCPUs (AMD EPYC, Intel Xeon).", "r²SCAN+rVV10 single point on a slab in our DFT code, with a search for lower electronic states, 2 runs (72 to 82 atoms): 203 to 302 s each on 16 vCPUs (AMD EPYC).", "optB88-vdW single point on a slab in our DFT code, with a search for lower electronic states, 2 runs (72 to 82 atoms): 63 to 76 s each on 16 vCPUs (AMD EPYC).", "RPBE single point on a slab in our DFT code, with a search for lower electronic states, 2 runs (72 to 82 atoms): 53 to 83 s each on 16 vCPUs (AMD EPYC, Intel Xeon).", "searches for saddles and their ends with a learned potential, and not DFT (82 atoms): 11 s on one shared H100.", "rev-vdW-DF2 force constants of an adsorbate by finite differences in our DFT code, 2 runs (82 atoms): 620 to 743 s each on 16 vCPUs (AMD EPYC)."]}